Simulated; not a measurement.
{"formula": "Nb3Te2", "space_group": "I4/mmm", "property": "Raman spectrum", "method": {"name": "harmonic modes at Γ, from force constants by displacements in r²SCAN+rVV10", "program": "The DFT code, with our own scripts for the modes and their symmetries", "known_error": "In our tests on 8 metals, half of 23 measured Raman lines were met within 2.1%, but three were 13 to 15% off."}, "notes": ["Only a few kinds of bond are examined in naming a mode's motion, so it may also stretch others.", "The lines' areas aren't calculated.", "The k-points can move a metal's low modes far: in our tests a denser mesh raised one by half in one metal, and made a large imaginary one real in another.", "The values leave out spin–orbit coupling."], "caution": "Some of these results are doubtful; see the notes after them.", "structure": {"cell": {"a": 3.503, "c": 18.376}, "sites": [["Nb", "2a", 0, 0, 0], ["Nb", "4e", 0, 0, 0.4179], ["Te", "4e", 0, 0, 0.1623]], "relaxed_in": "r²SCAN+rVV10", "starting_structure": "a calculated one from the Open Quantum Materials Database"}, "values": {"lines_allowed_by_symmetry": 4, "strongest_line_cm-1": null, "strongest_line_percent_of_area": null, "strongest_line_efficiency_1e-9_per_cm_per_sr": null, "total_efficiency_1e-9_per_cm_per_sr": null, "lines": [{"frequency_cm-1": 49, "symmetry": "Eg", "kinetic_energy_and_motion": "Te 65%, Nb 35%"}, {"frequency_cm-1": 131, "symmetry": "A1g", "kinetic_energy_and_motion": "Te 91%"}, {"frequency_cm-1": 169, "symmetry": "Eg", "kinetic_energy_and_motion": "Nb 65%, Te 35%; stretches Nb–Te"}, {"frequency_cm-1": 202, "symmetry": "A1g", "kinetic_energy_and_motion": "Nb 91%"}], "optical_modes_by_where_symmetry_allows_them": {"Raman": "2A1g + 2Eg", "infrared": "2A2u + 2Eu"}}, "ground_state": {"method": "r²SCAN+rVV10", "program": "dft", "energy_above_hull_meV_per_atom": 0, "magnetic_order": "none"}, "notes_on_the_results": {"notes": ["In r²SCAN+rVV10 the crystal has no gap, so any laser would be in resonance.", "A separate calculation of its harmonic spectrum, by frozen waves, found no imaginary mode at its own wavevectors."]}, "run_times": {"this_property": ["r²SCAN+rVV10 finite-difference Γ-point phonons with their ground state (5 atoms, 800 k-points): 2.3 min on 16 vCPUs (Intel Xeon)."]}}